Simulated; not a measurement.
{"series": "Responses to fields and strains: Al0.67Sc0.33N with n Ga on cation sites, in a cell of 48 formula units, as a film at -2% strain", "what_changes": "the number n", "about": "These values are gathered from the members' own records, and the series may have further members that aren't given here. A pair of members is compared in the methods that have both. The methods disagree on it if two put it in opposite orders, each by more than any stated margin, and it's otherwise too close to tell if one is within that margin. Signs are counted likewise. A percentage is null where the mean size is within the margin. Agreement between methods doesn't show that they're right.", "quantities": [{"quantity": "the wurtzite phase's static permittivity along c", "methods_and_checks": ["DFT, for one domain at 0 K, from structures that the learned potential PET-MAD proposed. Each functional has its own relaxations. Against measurements, the static permittivity of stress-free cells in r²SCAN+rVV10 had errors of −35 to +15% (9 values) in AlN and its alloys."], "members": [{"member": "n = 0 (Al32Sc16N48)", "r²SCAN+rVV10": 11.62, "r²SCAN": 11.63, "PBEsol": 12.4, "LDA": 12.21}, {"member": "n = 4 (Al28Sc16Ga4N48)", "r²SCAN+rVV10": 11.72, "r²SCAN": 11.74, "PBEsol": 12.46, "LDA": 12.26}, {"member": "n = 8 (Al24Sc16Ga8N48)", "r²SCAN+rVV10": 11.73, "r²SCAN": 11.77, "PBEsol": 12.44, "LDA": 12.21}], "agreement": {"margin": 0.05, "all methods": {"on_each_member's_sign": {"agree": 3, "disagree": 0}, "on_each_pair's_order": {"agree": 0, "disagree": 0, "too_close_to_tell": 3}}, "r²SCAN against r²SCAN+rVV10": {"on_each_member's_sign": {"agree": 3, "disagree": 0}, "on_each_pair's_order": {"agree": 2, "disagree": 0, "too_close_to_tell": 1}, "mean_difference": 0.0233, "mean_absolute_difference_as_percent_of_the_mean_size": 0.2, "mean_absolute_difference_in_changes_between_members_as_percent_of_their_mean_size": 27.3}, "PBEsol against r²SCAN+rVV10": {"on_each_member's_sign": {"agree": 3, "disagree": 0}, "on_each_pair's_order": {"agree": 1, "disagree": 0, "too_close_to_tell": 2}, "mean_difference": 0.743, "mean_absolute_difference_as_percent_of_the_mean_size": 6.4, "mean_absolute_difference_in_changes_between_members_as_percent_of_their_mean_size": 63.6}, "LDA against r²SCAN+rVV10": {"on_each_member's_sign": {"agree": 3, "disagree": 0}, "on_each_pair's_order": {"agree": 0, "disagree": 0, "too_close_to_tell": 3}, "mean_difference": 0.537, "mean_absolute_difference_as_percent_of_the_mean_size": 4.6, "mean_absolute_difference_in_changes_between_members_as_percent_of_their_mean_size": 100.0}}}, {"quantity": "the wurtzite phase's e33, in C/m²", "methods_and_checks": ["DFT, for one domain at 0 K, from structures that the learned potential PET-MAD proposed. Each functional has its own relaxations. Against measurements, the constants e of stress-free cells in r²SCAN+rVV10 had errors of −13 to +24% (14 values) in AlN and its alloys."], "members": [{"member": "n = 0 (Al32Sc16N48)", "r²SCAN+rVV10": 1.81, "r²SCAN": 1.73, "PBEsol": 1.9, "LDA": 2.04}, {"member": "n = 4 (Al28Sc16Ga4N48)", "r²SCAN+rVV10": 1.74, "r²SCAN": 1.65, "PBEsol": 1.8, "LDA": 1.94}, {"member": "n = 8 (Al24Sc16Ga8N48)", "r²SCAN+rVV10": 1.63, "r²SCAN": 1.54, "PBEsol": 1.66, "LDA": 1.79}], "agreement": {"margin": 0.015, "all methods": {"on_each_member's_sign": {"agree": 3, "disagree": 0}, "on_each_pair's_order": {"agree": 3, "disagree": 0}}, "r²SCAN against r²SCAN+rVV10": {"on_each_member's_sign": {"agree": 3, "disagree": 0}, "on_each_pair's_order": {"agree": 3, "disagree": 0}, "mean_difference": -0.0867, "mean_absolute_difference_as_percent_of_the_mean_size": 5.0, "mean_absolute_difference_in_changes_between_members_as_percent_of_their_mean_size": 5.6}, "PBEsol against r²SCAN+rVV10": {"on_each_member's_sign": {"agree": 3, "disagree": 0}, "on_each_pair's_order": {"agree": 3, "disagree": 0}, "mean_difference": 0.06, "mean_absolute_difference_as_percent_of_the_mean_size": 3.5, "mean_absolute_difference_in_changes_between_members_as_percent_of_their_mean_size": 33.3}, "LDA against r²SCAN+rVV10": {"on_each_member's_sign": {"agree": 3, "disagree": 0}, "on_each_pair's_order": {"agree": 3, "disagree": 0}, "mean_difference": 0.197, "mean_absolute_difference_as_percent_of_the_mean_size": 11.4, "mean_absolute_difference_in_changes_between_members_as_percent_of_their_mean_size": 38.9}}}, {"quantity": "the wurtzite phase's d33 with its plane clamped, in pm/V", "methods_and_checks": ["DFT, for one domain at 0 K, from structures that the learned potential PET-MAD proposed. Each functional has its own relaxations. Against measurements, the constants d of stress-free cells in r²SCAN+rVV10 had errors of −22 to +28% (9 values) in AlN and its alloys."], "members": [{"member": "n = 0 (Al32Sc16N48)", "r²SCAN+rVV10": 6.85, "r²SCAN": 6.45, "PBEsol": 7.88, "LDA": 8.3}, {"member": "n = 4 (Al28Sc16Ga4N48)", "r²SCAN+rVV10": 6.53, "r²SCAN": 6.14, "PBEsol": 7.34, "LDA": 7.75}, {"member": "n = 8 (Al24Sc16Ga8N48)", "r²SCAN+rVV10": 6.02, "r²SCAN": 5.65, "PBEsol": 6.61, "LDA": 6.94}], "agreement": {"margin": 0.05, "all methods": {"on_each_member's_sign": {"agree": 3, "disagree": 0}, "on_each_pair's_order": {"agree": 3, "disagree": 0}}, "r²SCAN against r²SCAN+rVV10": {"on_each_member's_sign": {"agree": 3, "disagree": 0}, "on_each_pair's_order": {"agree": 3, "disagree": 0}, "mean_difference": -0.387, "mean_absolute_difference_as_percent_of_the_mean_size": 6.0, "mean_absolute_difference_in_changes_between_members_as_percent_of_their_mean_size": 3.6}, "PBEsol against r²SCAN+rVV10": {"on_each_member's_sign": {"agree": 3, "disagree": 0}, "on_each_pair's_order": {"agree": 3, "disagree": 0}, "mean_difference": 0.81, "mean_absolute_difference_as_percent_of_the_mean_size": 12.5, "mean_absolute_difference_in_changes_between_members_as_percent_of_their_mean_size": 53.0}, "LDA against r²SCAN+rVV10": {"on_each_member's_sign": {"agree": 3, "disagree": 0}, "on_each_pair's_order": {"agree": 3, "disagree": 0}, "mean_difference": 1.2, "mean_absolute_difference_as_percent_of_the_mean_size": 18.5, "mean_absolute_difference_in_changes_between_members_as_percent_of_their_mean_size": 63.9}}}, {"quantity": "the wurtzite phase's thickness coupling kt², in %", "methods_and_checks": ["DFT, for one domain at 0 K, from structures that the learned potential PET-MAD proposed. Each functional has its own relaxations. Against measurements, the coupling of stress-free cells in r²SCAN+rVV10 had errors of −4 to +94% (7 values) in AlN and its alloys."], "members": [{"member": "n = 0 (Al32Sc16N48)", "r²SCAN+rVV10": 10.8, "r²SCAN": 9.7, "PBEsol": 12.0, "LDA": 13.5}, {"member": "n = 4 (Al28Sc16Ga4N48)", "r²SCAN+rVV10": 9.9, "r²SCAN": 8.9, "PBEsol": 10.7, "LDA": 12.2}, {"member": "n = 8 (Al24Sc16Ga8N48)", "r²SCAN+rVV10": 8.6, "r²SCAN": 7.7, "PBEsol": 9.1, "LDA": 10.3}], "agreement": {"margin": 0.15, "all methods": {"on_each_member's_sign": {"agree": 3, "disagree": 0}, "on_each_pair's_order": {"agree": 3, "disagree": 0}}, "r²SCAN against r²SCAN+rVV10": {"on_each_member's_sign": {"agree": 3, "disagree": 0}, "on_each_pair's_order": {"agree": 3, "disagree": 0}, "mean_difference": -1.0, "mean_absolute_difference_as_percent_of_the_mean_size": 10.2, "mean_absolute_difference_in_changes_between_members_as_percent_of_their_mean_size": 9.1}, "PBEsol against r²SCAN+rVV10": {"on_each_member's_sign": {"agree": 3, "disagree": 0}, "on_each_pair's_order": {"agree": 3, "disagree": 0}, "mean_difference": 0.833, "mean_absolute_difference_as_percent_of_the_mean_size": 8.5, "mean_absolute_difference_in_changes_between_members_as_percent_of_their_mean_size": 31.8}, "LDA against r²SCAN+rVV10": {"on_each_member's_sign": {"agree": 3, "disagree": 0}, "on_each_pair's_order": {"agree": 3, "disagree": 0}, "mean_difference": 2.23, "mean_absolute_difference_as_percent_of_the_mean_size": 22.9, "mean_absolute_difference_in_changes_between_members_as_percent_of_their_mean_size": 45.5}}}, {"quantity": "the wurtzite phase's C33, in GPa", "methods_and_checks": ["DFT, for one domain at 0 K, from structures that the learned potential PET-MAD proposed. Each functional has its own relaxations. Against measurements, the stiffness of stress-free cells in r²SCAN+rVV10 had errors of −16 to +14% (19 values) in AlN and its alloys."], "members": [{"member": "n = 0 (Al32Sc16N48)", "r²SCAN+rVV10": 265.0, "r²SCAN": 268.0, "PBEsol": 241.0, "LDA": 246.0}, {"member": "n = 4 (Al28Sc16Ga4N48)", "r²SCAN+rVV10": 266.0, "r²SCAN": 269.0, "PBEsol": 245.0, "LDA": 250.0}, {"member": "n = 8 (Al24Sc16Ga8N48)", "r²SCAN+rVV10": 271.0, "r²SCAN": 273.0, "PBEsol": 252.0, "LDA": 258.0}], "agreement": {"margin": 1.5, "all methods": {"on_each_member's_sign": {"agree": 3, "disagree": 0}, "on_each_pair's_order": {"agree": 2, "disagree": 0, "too_close_to_tell": 1}}, "r²SCAN against r²SCAN+rVV10": {"on_each_member's_sign": {"agree": 3, "disagree": 0}, "on_each_pair's_order": {"agree": 2, "disagree": 0, "too_close_to_tell": 1}, "mean_difference": 2.67, "mean_absolute_difference_as_percent_of_the_mean_size": 1.0, "mean_absolute_difference_in_changes_between_members_as_percent_of_their_mean_size": 16.7}, "PBEsol against r²SCAN+rVV10": {"on_each_member's_sign": {"agree": 3, "disagree": 0}, "on_each_pair's_order": {"agree": 2, "disagree": 0, "too_close_to_tell": 1}, "mean_difference": -21.3, "mean_absolute_difference_as_percent_of_the_mean_size": 8.0, "mean_absolute_difference_in_changes_between_members_as_percent_of_their_mean_size": 83.3}, "LDA against r²SCAN+rVV10": {"on_each_member's_sign": {"agree": 3, "disagree": 0}, "on_each_pair's_order": {"agree": 2, "disagree": 0, "too_close_to_tell": 1}, "mean_difference": -16.0, "mean_absolute_difference_as_percent_of_the_mean_size": 6.0, "mean_absolute_difference_in_changes_between_members_as_percent_of_their_mean_size": 100.0}}}]}